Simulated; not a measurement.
{"material": "In₂Se₃-tet on MgAl₂Se₄", "family": "stacked monolayers of unlike semiconductors", "design": {"first": "MgAl2Se4", "second": "In2Se3-tet"}, "what": "The band offsets of one monolayer on another. The barrier for an electron is the second sheet's conduction edge less the first's, and for a hole the first's valence edge less the second's. Where a sheet's two faces are of different elements, the one named last faces the other sheet. A polar sheet's free structure may be given either way up. No sheet's stability was tested. Structures are Cartesian, in Å.", "method": "Each free sheet is relaxed in r²SCAN+rVV10 within its structure type, after a rough relaxation in PBEsol. Its band edges against the vacuum are HSE06's, with r²SCAN's shift by spin–orbit coupling. A slightly strained common cell, relaxed in r²SCAN+rVV10, adds the dipole that joining makes. It stands for a twisted or incommensurate stack, on which the spacing and binding depend. The sheets' mixing of states and screening of each other are left out, as are excitons, and an alloy is one ordered cell. All is in VASP, without spin polarisation.", "check_against_measurements": {"summary": "No barrier for electrons was scored against a measurement in this family. Five between dichalcogenides of Mo, W or Pt were missed by 0.07 eV on average (Baranowski 2017, Li 2021, Catanzaro 2023, Zhao 2024, Zhang 2025). The one that was found for another sheet, from MoS₂ into BN, is converted from two measurements for holes that disagree (Xing 2020, Huberich 2026), and the calculation is 1.3 eV under their mean. The barrier for holes failed its check, mostly through doubtful measurements that it missed by up to 2.8 eV, as from WSe₂ into SnS₂ (Zribi 2019). It was 0.4 to 0.5 eV too small into BN from three dichalcogenides (Ulstrup 2019, Sushko 2020, Magorrian 2022), and 0.4 too large from MoSe₂ into PbI₂ (Xiao 2020). From WS₂ into GaS it is 0.97 eV, against 0.58 for stoichiometric GaS and 0.92 for a sulphur-poor film (Lu 2021). The least change below is a guess from those misses. No binding energy was checked.", "properties": {"barrier for electrons": {"bar": "unchecked", "least_change_taken_as_resolved": "0.6 eV"}}, "failed": {"barrier for holes": "an error in a change of 1.12 eV, against a bar of 0.35 and 1.07 for predicting no change, mostly through three doubtful measurements among nine"}}, "caution": "Some of these results are doubtful; see the notes after them.", "first": {"name": "MgAl2Se4", "formula": "MgAl2Se4", "structure_type": "octahedra between two planes of tetrahedra", "edges_against_the_facing_vacuum_eV": {"r2SCAN": {"valence": -5.153, "conduction": -3.225}, "HSE06": {"valence": -5.462, "conduction": -3.23}, "HSE06_with_spin_orbit_shift": {"valence": -5.329, "conduction": -3.228}}, "edges_in_this_cell's_zone": ["Γ", "Γ"], "gap_eV": 2.101, "least_direct_gap_eV": 2.101, "vacuum_rise_from_far_to_facing_side_eV": 0.0, "before_relaxing": {"symbols": ["Mg", "Se", "Se", "Al", "Al", "Se", "Se"], "cell": [[3.92225, 0.0, 0.0], [-1.961125, 3.396768, 0.0], [0.0, 0.0, 23.64387]], "positions": [[0.0, 0.0, 11.821935], [1.961125, 1.132256, 13.259772], [-0.0, 2.264512, 10.384098], [1.961125, 1.132256, 15.570261], [-0.0, 2.264512, 8.073609], [0.0, 0.0, 16.64387], [0.0, 0.0, 7.0]]}, "relaxed": {"symbols": ["Mg", "Se", "Se", "Al", "Al", "Se", "Se"], "cell": [[3.870182, 0.0, 0.0], [-1.935091, 3.351676, 0.0], [0.0, 0.0, 23.573022]], "positions": [[0.0, 0.0, 11.786511], [1.935091, 1.117225, 13.23052], [0.0, 2.234451, 10.342501], [1.935091, 1.117225, 15.516418], [0.0, 2.234451, 8.056604], [0.0, 0.0, 16.573022], [0.0, 0.0, 7.0]]}}, "second": {"name": "In2Se3-tet", "formula": "In2Se3", "structure_type": "the polar α form, whose octahedral In is nearer the other sheet for oct, and whose tetrahedral In for tet", "edges_against_the_facing_vacuum_eV": {"r2SCAN": {"valence": -5.31, "conduction": -4.104}, "HSE06": {"valence": -5.556, "conduction": -3.999}, "HSE06_with_spin_orbit_shift": {"valence": -5.501, "conduction": -3.997}}, "edges_in_this_cell's_zone": ["Γ", "Γ"], "gap_eV": 1.504, "least_direct_gap_eV": 1.504, "vacuum_rise_from_far_to_facing_side_eV": -1.433, "before_relaxing": {"symbols": ["Se", "In", "Se", "In", "Se"], "cell": [[4.0348, 0.0, 0.0], [-2.0174, 3.494239, 0.0], [0.0, 0.0, 20.217328]], "positions": [[0.0, 0.0, 7.0], [0.0, 2.329493, 8.199109], [0.0, 2.329493, 10.819109], [2.0174, 1.164746, 12.018218], [0.0, 0.0, 13.217328]]}, "relaxed": {"symbols": ["Se", "In", "Se", "In", "Se"], "cell": [[4.032916, 0.0, 0.0], [-2.016458, 3.492607, 0.0], [0.0, 0.0, 20.744168]], "positions": [[0.0, 0.0, 7.0], [-0.0, 2.328405, 8.237844], [-0.0, 2.328405, 10.748834], [2.016458, 1.164202, 12.42927], [0.0, 0.0, 13.744168]]}}, "alignment": "type II, with electrons in In₂Se₃-tet and holes in MgAl₂Se₄, 1.37 eV apart", "barriers_from_first_into_second_eV": {"electron": -0.73, "hole": 0.134}, "stack": {"principal_strains": [[0.0212, 0.0212], [-0.02, -0.02]], "spacing_A": 3.567, "rigid_binding_meV_per_A2": 11.54, "rise_of_second_sheet_by_the_dipole_eV": 0.039, "before_relaxing": {"symbols": ["Mg", "Se", "Se", "Al", "Al", "Se", "Se", "Mg", "Se", "Se", "Al", "Al", "Se", "Se", "Mg", "Se", "Se", "Al", "Al", "Se", "Se", "Mg", "Se", "Se", "Al", "Al", "Se", "Se", "Mg", "Se", "Se", "Al", "Al", "Se", "Se", "Mg", "Se", "Se", "Al", "Al", "Se", "Se", "Mg", "Se", "Se", "Al", "Al", "Se", "Se", "Se", "In", "Se", "In", "Se", "Se", "In", "Se", "In", "Se", "Se", "In", "Se", "In", "Se", "Se", "In", "Se", "In", "Se", "Se", "In", "Se", "In", "Se", "Se", "In", "Se", "In", "Se", "Se", "In", "Se", "In", "Se"], "cell": [[10.457032, 0.0, 0.0], [-5.228515, 9.056055, 0.0], [0.0, 0.0, 33.59319]], "positions": [[6.722378, 1.293722, 11.786511], [5.228517, 3.018685, 13.23052], [4.481585, 0.862481, 10.342501], [5.228517, 3.018685, 15.516418], [4.481585, 0.862481, 8.056604], [6.722378, 1.293722, 16.573022], [6.722378, 1.293722, 7.0], [5.975447, 5.174888, 11.786511], [4.481586, 6.899851, 13.23052], [3.734654, 4.743648, 10.342501], [4.481586, 6.899851, 15.516418], [3.734654, 4.743648, 8.056604], [5.975447, 5.174888, 16.573022], [5.975447, 5.174888, 7.0], [2.987724, 2.587444, 11.786511], [1.493862, 4.312407, 13.23052], [0.746931, 2.156203, 10.342501], [1.493862, 4.312407, 15.516418], [0.746931, 2.156203, 8.056604], [2.987724, 2.587444, 16.573022], [2.987724, 2.587444, 7.0], [0.0, 0.0, 11.786511], [8.963171, 1.724963, 13.23052], [2.987724, 8.624814, 10.342501], [8.963171, 1.724963, 15.516418], [2.987724, 8.624814, 8.056604], [0.0, 0.0, 16.573022], [0.0, 0.0, 7.0], [2.240793, 6.46861, 11.786511], [0.746932, 8.193573, 13.23052], [0.0, 6.03737, 10.342501], [0.746932, 8.193573, 15.516418], [0.0, 6.03737, 8.056604], [2.240793, 6.46861, 16.573022], [2.240793, 6.46861, 7.0], [-0.746931, 3.881166, 11.786511], [-2.240792, 5.606129, 13.23052], [7.469309, 3.449926, 10.342501], [-2.240792, 5.606129, 15.516418], [7.469309, 3.449926, 8.056604], [-0.746931, 3.881166, 16.573022], [-0.746931, 3.881166, 7.0], [-1.493861, 7.762333, 11.786511], [2.240793, 0.431241, 13.23052], [-3.734654, 7.331092, 10.342501], [2.240793, 0.431241, 15.516418], [-3.734654, 7.331092, 8.056604], [-1.493861, 7.762333, 16.573022], [-1.493861, 7.762333, 7.0], [1.803862, 7.932333, 19.849022], [2.550793, 5.776129, 21.086866], [2.550793, 5.776129, 23.597856], [0.31, 6.20737, 25.278292], [1.803862, 7.932333, 26.59319], [4.791586, 5.344888, 19.849022], [5.538516, 3.188685, 21.086866], [5.538516, 3.188685, 23.597856], [3.297724, 3.619926, 25.278292], [4.791586, 5.344888, 26.59319], [7.779309, 2.757444, 19.849022], [8.52624, 0.60124, 21.086866], [8.52624, 0.60124, 23.597856], [6.285447, 1.032482, 25.278292], [7.779309, 2.757444, 26.59319], [-1.930792, 6.63861, 19.849022], [-1.183861, 4.482407, 21.086866], [-1.183861, 4.482407, 23.597856], [7.032378, 4.913648, 25.278292], [-1.930792, 6.63861, 26.59319], [1.056931, 4.051166, 19.849022], [1.803862, 1.894962, 21.086866], [1.803862, 1.894962, 23.597856], [-0.436931, 2.326204, 25.278292], [1.056931, 4.051166, 26.59319], [4.044654, 1.463722, 19.849022], [-0.43693, 8.363573, 21.086866], [-0.43693, 8.363573, 23.597856], [-2.677723, 8.794814, 25.278292], [4.044654, 1.463722, 26.59319], [0.31, 0.17, 19.849022], [6.285447, 7.069851, 21.086866], [6.285447, 7.069851, 23.597856], [4.044655, 7.501092, 25.278292], [0.31, 0.17, 26.59319]]}, "relaxed": {"symbols": ["Mg", "Se", "Se", "Al", "Al", "Se", "Se", "Mg", "Se", "Se", "Al", "Al", "Se", "Se", "Mg", "Se", "Se", "Al", "Al", "Se", "Se", "Mg", "Se", "Se", "Al", "Al", "Se", "Se", "Mg", "Se", "Se", "Al", "Al", "Se", "Se", "Mg", "Se", "Se", "Al", "Al", "Se", "Se", "Mg", "Se", "Se", "Al", "Al", "Se", "Se", "Se", "In", "Se", "In", "Se", "Se", "In", "Se", "In", "Se", "Se", "In", "Se", "In", "Se", "Se", "In", "Se", "In", "Se", "Se", "In", "Se", "In", "Se", "Se", "In", "Se", "In", "Se", "Se", "In", "Se", "In", "Se"], "cell": [[10.457032, 0.0, 0.0], [-5.228515, 9.056055, 0.0], [0.0, 0.0, 33.898579]], "positions": [[6.728209, 1.271316, 11.737113], [5.22938, 3.018523, 13.171814], [4.481235, 0.870277, 10.317165], [5.228863, 3.016818, 15.464704], [4.481406, 0.860372, 8.021709], [6.719762, 1.289135, 16.503517], [6.723059, 1.295208, 7.001659], [5.993187, 5.188252, 11.736061], [4.484005, 6.898319, 13.168514], [3.742257, 4.740161, 10.316283], [4.481211, 6.891546, 15.459843], [3.732247, 4.744217, 8.020778], [5.987365, 5.174778, 16.488565], [5.973176, 5.174898, 7.001702], [2.96394, 2.596795, 11.737631], [1.481582, 4.312968, 13.172202], [0.742613, 2.156951, 10.315566], [1.492574, 4.312142, 15.464426], [0.747128, 2.157254, 8.020047], [2.981132, 2.593237, 16.497388], [2.988044, 2.585378, 7.001766], [-5.228291, 9.055954, 11.737494], [8.960342, 1.723027, 13.171911], [2.990029, 8.618897, 10.315149], [8.954395, 1.728154, 15.46392], [2.985923, 8.624908, 8.019547], [5.221994, 9.05225, 16.459411], [5.228185, 9.056024, 7.005308], [2.260837, 6.455603, 11.733531], [0.752839, 8.183721, 13.172463], [1e-06, 6.036889, 10.318511], [0.749069, 8.195217, 15.464466], [-0.000246, 6.037391, 8.022931], [2.243884, 6.460738, 16.494203], [2.239961, 6.47052, 7.0], [-0.766118, 3.870544, 11.734119], [-2.233148, 5.615448, 13.170809], [7.46236, 3.445173, 10.316337], [-2.237033, 5.60554, 15.46261], [7.470734, 3.451013, 8.020778], [-0.750527, 3.88143, 16.498574], [-0.745155, 3.880506, 7.000091], [-1.494139, 7.785561, 11.733412], [2.238699, 0.435632, 13.169344], [-3.731075, 7.335382, 10.314958], [2.243414, 0.437556, 15.460816], [-3.734417, 7.329764, 8.019245], [-1.490908, 7.772975, 16.485912], [-1.495588, 7.76078, 7.000033], [1.80287, 7.937338, 20.05141], [2.545982, 5.778129, 21.340392], [2.548575, 5.778681, 23.846587], [0.311242, 6.207526, 25.55163], [1.805357, 7.934088, 26.897493], [4.781646, 5.347417, 20.060014], [5.54208, 3.186697, 21.335443], [5.540329, 3.188811, 23.842584], [3.296029, 3.61923, 25.547272], [4.790032, 5.344566, 26.8958], [7.782773, 2.76159, 20.046807], [8.519138, 0.605429, 21.342598], [8.523571, 0.60302, 23.847522], [6.284422, 1.03337, 25.546565], [7.778323, 2.759278, 26.89646], [-1.934958, 6.627514, 20.060138], [-1.180503, 4.47763, 21.341216], [-1.181235, 4.481714, 23.846549], [7.0317, 4.915043, 25.547776], [-1.930637, 6.639104, 26.897729], [1.060816, 4.05168, 20.048215], [1.81329, 1.902064, 21.343285], [1.807669, 1.896843, 23.848577], [-0.438918, 2.326874, 25.547425], [1.056854, 4.048847, 26.898579], [4.049484, 1.458076, 20.049634], [-0.437733, 8.362201, 21.337747], [-0.437068, 8.36147, 23.844379], [-2.676352, 8.794658, 25.546981], [4.045022, 1.463321, 26.896975], [0.31586, 0.173322, 20.0832], [6.285109, 7.064319, 21.346429], [6.2861, 7.067565, 23.85068], [4.043993, 7.500792, 25.544649], [0.309934, 0.169628, 26.894137]]}}, "notes_on_the_results": {"warnings": ["One barrier is too near zero for this method to settle the type of alignment."]}, "run_times": ["r²SCAN+rVV10 relaxation of a free sheet in VASP, on 8×8 k-points, 2 runs (5 to 7 atoms): 272 to 721 s each on 16 vCPUs (AMD EPYC).", "r²SCAN and HSE06 bands of a free sheet in VASP, on 12×12 k-points, 2 runs (5 to 7 atoms): 394 to 525 s each on 16 vCPUs (AMD EPYC, Intel Xeon).", "r²SCAN bands of a free sheet with spin–orbit coupling in VASP, on 24×24 k-points, 2 runs (5 to 7 atoms): 183 to 746 s each on 16 vCPUs (AMD EPYC).", "r²SCAN+rVV10 search for the stack's spacing in VASP, on 2×2 k-points (84 atoms): 1,190 s on 60 vCPUs (Intel Xeon).", "r²SCAN+rVV10 relaxation of the stack in VASP, on 2×2 k-points, 2 runs (84 atoms): 488 to 1,296 s each on 60 vCPUs (Intel Xeon).", "r²SCAN+rVV10 energy and dipole of the stack in VASP, on 2×2 k-points (84 atoms): 885 s on 60 vCPUs (Intel Xeon).", "r²SCAN+rVV10 energy and dipole of the stack's lower sheet in VASP, on 2×2 k-points (49 atoms): 654 s on 60 vCPUs (AMD EPYC).", "r²SCAN+rVV10 energy and dipole of the stack's upper sheet in VASP, on 2×2 k-points (35 atoms): 280 s on 60 vCPUs (Intel Xeon)."]}